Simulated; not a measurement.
{"conductor": "Ru (hcp)", "boundary": "(42-61) twin boundary", "disorientation_deg": 25, "series": ["The resistance of grain boundaries in Ru (hcp): twins by 180° about the boundary's normal", "The resistance of the (42-61) twin boundary in hcp conductors"], "method": "Landauer transmission at zero bias between two semi-infinite perfect crystals, from plane-wave PAW DFT in our DFT code, in r²SCAN, PBEsol and LAK (the meta-GGA of Lebeda, Aschebrock and Kümmel), all on one structure. The junction's potential comes from a slab of 220 atoms, with about 15 Å or more of each crystal, k-points that span 38 Å or more, a Gaussian smearing of 0.1 eV and no search for lower electronic states. Each crystal's potential comes from a bulk run of its own. The plane waves fade out smoothly around 450 eV in r²SCAN, 360 eV in PBEsol and 570 eV in LAK. The conductance per area, G, is averaged over the electrons' energies at 300 K, with the atoms at rest, and is summed over 253 inequivalent k-points in r²SCAN, which the program refined. With G₁ and G₂ the perfect crystals' ballistic conductances, the specific resistance is 1/G − (1/G₁ + 1/G₂)/2, a formula that takes the arriving electrons' directions to be randomised. 1 fΩ m² is 10⁻¹⁵ Ω m². In r²SCAN, PBEsol and LAK we left out the program's second self-consistent run, at 300 K and on refined k-points.", "structure_found_by": "The clean boundary is flat, ordered and at 0 K. 742 trials on interatomic potentials, ranked by the learned potential PET-MAD, proposed its forms. r²SCAN relaxed the best in a periodic bicrystal, whose boundaries are about 12 Å apart, and this is the lowest that ended soundly, or the simplest that ties with it. It was then set between two perfect crystals at r²SCAN's lattice, which were held at the offset of that bicrystal's grains, and r²SCAN relaxed the 19 Å between them again, in a slab with about 7 Å or more of each.", "tests": "On 15 ordered grain boundaries in 11 conductors, 25 Å of each crystal in the slab changed the resistance by at most 0.5%. Relaxing a region about 10 Å thicker around each of those boundaries changed its resistance by at most 2%. As a second code, SIESTA with TBtrans repeated 200 of our smaller ordered boundaries in PBEsol, on the same structures and by the same formula. Of those, 95 had a guest, and 183 were drawn at random. It gave no result on 2 more. Our DFT code's whole resistance differed from SIESTA's by a median 1.3%, and by at most 20%.", "lab_check": "This method missed its lab check. As a share of what measured polycrystals show for each boundary crossed, which is itself uncertain by up to twofold, the median resistance of clean coincidence boundaries was about 90% in Al, 20% in Cu and 20% in Ni. Against less certain measurements it was about 50% in Au and 80% in Mo. Aluminium's coherent twin resisted 9 times as much as in its one measurement, in each of two programs. Earlier studies by this method missed too, as real boundaries in bulk metals resisted more than the calculated ones.", "results": {"r²SCAN": {"specific_resistance_fOhm_m2": 0.687, "conductance_per_fOhm_m2": 0.7336, "perfect_crystal's_ballistic_conductance_per_fOhm_m2": 1.48, "percent_of_channels_reflected": 50.4, "program's_estimate_of_the_k_sum's_error_in_the_conductance_percent": 0.8}, "PBEsol": {"specific_resistance_fOhm_m2": 0.687, "conductance_per_fOhm_m2": 0.7319, "perfect_crystal's_ballistic_conductance_per_fOhm_m2": 1.47, "percent_of_channels_reflected": 50.3, "program's_estimate_of_the_k_sum's_error_in_the_conductance_percent": 0.8}, "LAK": {"specific_resistance_fOhm_m2": 0.694, "conductance_per_fOhm_m2": 0.7303, "perfect_crystal's_ballistic_conductance_per_fOhm_m2": 1.48, "percent_of_channels_reflected": 50.7, "program's_estimate_of_the_k_sum's_error_in_the_conductance_percent": 0.8}}, "range_across_methods_as_percent_of_their_mean": 1.1, "resistivity_that_one_such_boundary_across_a_line_every_10_nm_would_add_uOhm_cm": {"r²SCAN": 6.87, "PBEsol": 6.87, "LAK": 6.94}, "copper_calculated_likewise": {"boundary": "Σ5 (210)[001] symmetric tilt boundary", "specific_resistance_fOhm_m2": {"r²SCAN": 0.142, "PBEsol": 0.14, "LAK": 0.146}, "this_boundary's_over_that": {"r²SCAN": 4.8, "PBEsol": 4.9, "LAK": 4.8}}, "the_boundary": {"about": "In r²SCAN, for the clean boundary in the periodic bicrystal. A bond joins atoms within 3.24 Å. An atom is disturbed if its neighbours lie, as a root mean square, over a tenth of the shortest bond from their places in either grain.", "lattice_constants_A": [2.704, 2.704, 4.262], "energy_J_m2": 2.023, "excess_volume_A3_per_A2": 0.29, "repeat's_area_A2": 61.3, "the_boundary's_plane_is": "a glide plane", "disturbed_atoms_per_nm2": 32.6, "net_bonds_missing_per_nm2": 14.7, "shortest_distances_A": {"bicrystal": {"Ru–Ru": 2.39}, "bulk": {"Ru–Ru": 2.64}}}, "its_electrons": {"method": "r²SCAN", "percent_reflected_at_0.15_eV_below_the_Fermi_level_at_it_and_0.15_eV_above": [50, 50, 50], "least_and_most_Bader_charge_e": {"between_the_crystals": {"Ru": [-0.05, 0.03]}, "in_the_lower_crystal": {"Ru": 0.0}}}, "structure": {"repeat_in_the_plane_A": [[7.1544, 0.0, 0.0], [-2.5551, 8.5705, 0.0]], "lower_crystal": {"fills_the_heights_below_A": 2.789, "vectors_A": [[7.1544, 0.0, 0.0], [-2.5551, 8.5705, 0.0], [0.0, -4.2395, 0.4402]], "atoms_A": [["Ru", 3.96, 1.068, 6.053], ["Ru", 5.494, -1.022, 6.567]]}, "atoms_between_A": [["Ru", 4.468, 5.031, 2.972], ["Ru", -1.151, 7.18, 3.045], ["Ru", 4.47, 0.794, 3.415], ["Ru", 6.005, 2.945, 3.481], ["Ru", 1.914, 5.125, 3.853], ["Ru", 3.449, 7.273, 3.925], ["Ru", 1.913, 0.881, 4.296], ["Ru", 3.445, 3.033, 4.369], ["Ru", -0.639, 5.219, 4.737], ["Ru", 0.892, 7.372, 4.807], ["Ru", 6.516, 0.976, 5.164], ["Ru", 0.901, 3.121, 5.24], ["Ru", 3.959, 5.301, 5.618], ["Ru", -1.664, 7.456, 5.696], ["Ru", 3.958, 1.072, 6.059], ["Ru", 5.489, 3.224, 6.124], ["Ru", 1.413, 5.401, 6.472], ["Ru", 2.946, 7.537, 6.551], ["Ru", 1.394, 1.145, 6.954], ["Ru", 2.931, 3.305, 7.04], ["Ru", -1.146, 5.503, 7.372], ["Ru", 0.391, 7.649, 7.447], ["Ru", 6.009, 1.237, 7.775], ["Ru", 0.385, 3.397, 7.82], ["Ru", 3.448, 5.567, 8.292], ["Ru", -2.187, 7.721, 8.372], ["Ru", 3.468, 1.341, 8.723], ["Ru", 5.0, 3.513, 8.77], ["Ru", 0.906, 5.66, 9.071], ["Ru", 2.458, 7.802, 9.16], ["Ru", 0.884, 1.439, 9.576], ["Ru", 2.412, 3.565, 9.68], ["Ru", -1.648, 5.774, 10.083], ["Ru", -0.17, 7.926, 10.109], ["Ru", 5.504, 1.529, 10.32], ["Ru", -0.096, 3.657, 10.402], ["Ru", 2.982, 5.869, 10.97], ["Ru", 4.513, 8.019, 11.169], ["Ru", 4.419, 3.717, 11.492], ["Ru", 2.778, 1.644, 11.516], ["Ru", 0.501, 5.919, 11.582], ["Ru", 1.877, 8.16, 11.602], ["Ru", -0.423, 3.874, 12.758], ["Ru", 5.356, 1.634, 12.778], ["Ru", 5.078, 5.929, 12.844], ["Ru", -0.436, 8.002, 12.868], ["Ru", 2.213, 3.733, 13.191], ["Ru", 0.683, 1.584, 13.39], ["Ru", 2.203, 7.942, 13.958], ["Ru", 0.649, 5.815, 14.04], ["Ru", 4.685, 3.64, 14.252], ["Ru", 3.207, 1.489, 14.277], ["Ru", 4.712, 7.85, 14.68], ["Ru", 3.184, 5.724, 14.784], ["Ru", 0.158, 3.516, 15.2], ["Ru", 5.76, 1.374, 15.289], ["Ru", 0.146, 7.798, 15.59], ["Ru", -1.387, 5.626, 15.637], ["Ru", 2.668, 3.436, 15.989], ["Ru", 1.149, 1.282, 16.068], ["Ru", 2.684, 7.682, 16.54], ["Ru", 1.154, 5.522, 16.585], ["Ru", 5.245, 3.364, 16.913], ["Ru", 3.709, 1.217, 16.988], ["Ru", -1.924, 7.59, 17.32], ["Ru", 3.694, 5.431, 17.406], ["Ru", 0.646, 3.252, 17.81], ["Ru", 6.268, 1.116, 17.888], ["Ru", 0.634, 7.509, 18.236], ["Ru", -0.897, 5.357, 18.301], ["Ru", 3.19, 3.171, 18.664], ["Ru", 1.659, 1.016, 18.742], ["Ru", 3.201, 7.406, 19.12], ["Ru", 1.661, 5.261, 19.196], ["Ru", 5.747, 3.086, 19.553], ["Ru", 4.215, 0.934, 19.623], ["Ru", -1.409, 7.318, 19.991], ["Ru", 4.213, 5.166, 20.065], ["Ru", 1.149, 2.988, 20.435], ["Ru", 6.768, 0.839, 20.507], ["Ru", 1.15, 7.23, 20.879], ["Ru", -0.385, 5.079, 20.945], ["Ru", 3.704, 2.895, 21.316], ["Ru", 2.169, 0.746, 21.388]], "upper_crystal": {"fills_the_heights_above_A": 21.572, "vectors_A": [[-7.1544, 0.0, 0.0], [2.5551, -8.5705, 0.0], [0.0, 4.2395, 0.4402]], "atoms_A": [["Ru", 0.639, 7.503, 18.233], ["Ru", -0.894, 9.592, 18.747]]}}, "run_times": ["r²SCAN relaxation between two leads, in our DFT code (148 atoms): 18 s on one H100.", "r²SCAN transmission in our DFT code (220 atoms): 204 s on one H100.", "PBEsol transmission in our DFT code (220 atoms): 143 s on one H100.", "LAK transmission in our DFT code (220 atoms): 188 s on one H100."]}